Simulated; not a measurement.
{"formula": "BaSe", "space_group": "Fm-3m", "property": "point defect", "of": {"defect": "F on Se's site"}, "method": {"name": "HSE06 supercell at one k-point, with the atoms held where r²SCAN+rVV10 left them after a search in PBEsol, and corrected for its size", "program": "VASP 6.6.1, with our DFT code for the band gap and the permittivities, and pydefect 0.10.1 for the correction", "known_error": "Twenty donors' levels were 0.13 eV from measured ones on average, but the eight deeper than 0.1 eV were 0.3 off and the worst 1.2."}, "notes": ["Charges from +1 to −1 were calculated, in a supercell of 54 atoms whose images lie 14.0 Å apart. There, at one mean-value k-point, away from Γ, VASP relaxed ten defect structures with PBEsol, and then, with r²SCAN+rVV10, the best at each charge that the defect held. A relaxation stops, often at its first step in the second functional, once it is predicted to gain under 4 meV more in the first or 8 meV in the second, and that gain is counted. One that runs out of steps may have up to 50 meV left. The size correction (after Kumagai and Oba) uses a static permittivity of 11.9.", "Only the nearest neighbours are listed, so longer bonds may be left out.", "The remaining notes are on the crystal's structure and ground state.", "The gap in r²SCAN+rVV10 is typically 20 to 30% too narrow, by our tests."], "caution": "Some of these results are doubtful; see the notes after them.", "structure": {"cell": {"a": 6.609}, "sites": [["Ba", "4a", 0, 0, 0], ["Se", "4b", 0.5, 0.5, 0.5]], "relaxed_in": "r²SCAN+rVV10", "starting_structure": "a measured one from the Crystallography Open Database"}, "values": {"host_band_gap_eV": 2.81, "stable_charges": [1, 0], "transition_levels": [{"charges": "+1/0", "above_valence_band_eV": 2.77, "below_conduction_band_eV": 0.04, "kind": "shallow donor"}]}, "ground_state": {"method": "r²SCAN+rVV10", "program": "our DFT code", "energy_above_hull_meV_per_atom": 0, "magnetic_order": "none"}, "notes_on_the_results": {"notes": ["VASP then ran HSE06 on two of the defect's structures and on the perfect cell, with the atoms held. Those are the states that were stable in r²SCAN or might become so, and the hybrid hasn't tested any other charge. The valence-band top is the perfect cell's highest level, moved by r²SCAN's step from its k-point to the true top, and the gap of 2.8 eV is HSE06's by our DFT code.", "As the Fermi level rises through the gap, the defect's charge goes from +1 to 0. (+1/0) is shallow: no deeper state of its electron was found, and a hydrogen-like model with a calculated band mass of 0.4 free-electron masses binds it by roughly 0.038 eV. No negative state was found to be stable in the gap.", "Counting from the valence-band top, the study from r²SCAN+rVV10's energies, in the same gap, has (+1/0) shallow, about 0.038 eV from the conduction-band bottom by a hydrogen-like model.", "At a charge of +1, it has 3 Ba at 2.75 Å, where Se had 6 Ba at 3.30 Å (of which 3 Ba are now 4.04 Å away), and lies 0.9 Å off the site.", "In HSE06 some of the charge is in a band at a charge of 0, so that state is left out.", "At a charge of −1 the extra electrons spread widely from each of the search's usual starting structures that settled in PBEsol, whose conduction band lies too low. So three distorted starting structures were relaxed again at a k-point where that band lies 0.25 eV higher. None gave a settled structure with those electrons localised in the gap. A DX centre isn't ruled out.", "These further numbers aren't settled. A state at a charge of 0 isn't counted, since some of the charge is in a band. If it is counted, then by HSE06's own states, at +1 and 0, (+1/0) lies 0.09 eV inside the conduction band. The energy of so spread an electron depends on the cell. At its one k-point, the perfect crystal's lowest empty level lies 0.29 eV above the conduction-band bottom, and the electron gains up to 0.07 eV by exchange with itself.", "A shallow level's depth isn't the hybrid's own, since the model takes its mass and permittivity from the study in r²SCAN. HSE06 often makes so wide a gap too narrow, by a few tenths of an eV or, in the widest, by over 2 eV, so levels may lie further from one edge or both than is given, and one just inside the true gap may be missed."]}, "run_times": {"this_property": ["Our DFT code, r²SCAN single point, 2 runs (2 atoms): 5 s (5×5×5 k-mesh) and 5 s (8×8×8 k-mesh) on 4 vCPUs (AMD EPYC).", "Our DFT code, r²SCAN single point with band energies, 4 runs (2 atoms): from 4 s (5×5×5 k-mesh, bands at 11 k-points) to 6 s (5×5×5 k-mesh, bands at 47 k-points) on 4 vCPUs (AMD EPYC), summing to 20 s.", "Our DFT code, HSE06 single point with band energies (2 atoms, 5×5×5 k-mesh, bands at 2 k-points): 10 s on 16 vCPUs (AMD EPYC).", "Our DFT code, r²SCAN DFPT Γ-point phonons, permittivity and Born charges with their ground state (2 atoms, 6×6×6 k-mesh, further k-points of its own for the field's response): 13 s on 4 vCPUs (AMD EPYC).", "pydefect, finite-size charge corrections, 9 runs: 2 to 3 s each on 4 vCPUs (AMD EPYC), summing to 19 s.", "Its runs, timed or not, include those on the perfect crystal, and the semilocal search for the defect's structures."]}}